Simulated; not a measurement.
{"formula": "BaSrMgAs2", "space_group": "Cmc2_1", "property": "Seebeck coefficient against doping and temperature", "of": {"carriers": "holes"}, "method": {"name": "Boltzmann equation at a constant relaxation time, on HSE06's bands with spin–orbit coupling, as our own script fitted them to its levels and r²SCAN's", "program": "The DFT code and BoltzTraP2 26.3.1", "known_error": "In our only tests with gaps over 1 eV in r²SCAN, on three oxides and TiCoSb, whose gaps reach 2.2 eV, it fell short of all 14 measured coefficients, typically by a third. Our checks add no k-points between the lines that a note describes, so a value can occasionally be off by several times what they show, above all where many bands cross near an edge, as in a supercell."}, "notes": ["Each mass is that of one parabolic band with as many holes and the same conductivity or Seebeck coefficient.", "The values without an axis are for grains of all orientations side by side.", "While one sign of carrier conducts, the coefficient depends on how the relaxation time changes with energy, and not on its length. The second set of values has scattering in proportion to the density of states, which in doped crystals missed measurements by more, nearly always falling short, and sometimes had the wrong sign.", "Doping only moves the Fermi level in the static crystal's bands, which is crude at 10²¹ per cm³. Phonon drag and polarons are left out, and whether the crystal can be so doped or so heated isn't calculated.", "The remaining notes are on the crystal's structure and ground state.", "The gap in r²SCAN+rVV10 is typically 20 to 30% too narrow, by our tests."], "structure": {"cell": {"a": 4.53, "b": 17.522, "c": 7.593}, "sites": [["Ba", "4a", 0, 0.2026, 0], ["Sr", "4a", 0, 0.0322, 0.3169], ["Mg", "4a", 0, 0.4079, 0.1643], ["As", "4a", 0, 0.1644, 0.5801], ["As", "4a", 0, 0.4435, 0.522]], "relaxed_in": "r²SCAN+rVV10", "starting_structure": "a calculated one, made by putting other elements into a structure from the Materials Project or the Crystallography Open Database and relaxing it with the learned potential PET-OMat"}, "values": {"net_doping_per_cm3": [1e+18, 1e+19, 1e+20, 1e+21], "seebeck_coefficient_microvolt_per_K": {"300 K": [435, 249, 121, 38], "600 K": [574, 379, 204, 75], "900 K": [647, 450, 261, 106]}, "seebeck_coefficient_with_scattering_by_density_of_states_microvolt_per_K": {"300 K": [352, 164, 42, 11], "600 K": [468, 274, 109, 23], "900 K": [543, 347, 165, 40]}, "seebeck_coefficient_by_axis_microvolt_per_K": {"a": {"300 K": [438, 253, 125, 38], "600 K": [579, 384, 208, 81], "900 K": [654, 457, 268, 117]}, "b": {"300 K": [447, 259, 121, 47], "600 K": [579, 384, 207, 93], "900 K": [657, 460, 272, 124]}, "c": {"300 K": [428, 242, 118, 35], "600 K": [569, 374, 200, 62], "900 K": [638, 440, 251, 85]}}, "conductivity_over_relaxation_time_1e18_per_ohm_m_s": {"300 K": [0.048, 0.46, 3.8, 26], "600 K": [0.037, 0.37, 3.4, 24], "900 K": [0.031, 0.31, 2.9, 23]}, "conductivity_over_relaxation_time_by_axis_1e18_per_ohm_m_s": {"a": {"300 K": [0.054, 0.51, 4.4, 30], "600 K": [0.043, 0.42, 4.0, 29], "900 K": [0.037, 0.37, 3.5, 28]}, "b": {"300 K": [0.022, 0.21, 1.9, 12], "600 K": [0.018, 0.18, 1.7, 13], "900 K": [0.015, 0.15, 1.5, 12]}, "c": {"300 K": [0.069, 0.65, 5.0, 35], "600 K": [0.051, 0.5, 4.5, 31], "900 K": [0.041, 0.41, 3.8, 27]}}, "undoped_seebeck_coefficient_microvolt_per_K": {"900 K": -331}, "undoped_seebeck_coefficient_with_scattering_by_density_of_states_microvolt_per_K": {"900 K": -643}, "undoped_seebeck_coefficient_by_axis_microvolt_per_K": {"a": {"900 K": -550}, "b": {"900 K": -192}, "c": {"900 K": 102}}, "undoped_conductivity_over_relaxation_time_1e18_per_ohm_m_s": {"900 K": 0.00069}, "undoped_conductivity_over_relaxation_time_by_axis_1e18_per_ohm_m_s": {"a": {"900 K": 0.0012}, "b": {"900 K": 0.00029}, "c": {"900 K": 0.00053}}, "undoped_carriers_of_each_sign_per_cm3": {"900 K": 6900000000000000.0}, "fermi_level_below_the_valence_band_top_eV": {"300 K": [-0.06, 0.0, 0.1, 0.3], "600 K": [-0.2, -0.08, 0.06, 0.28], "900 K": [-0.37, -0.19, 0.0, 0.26]}, "conductivity_mass_in_electron_masses": {"300 K": [0.59, 0.61, 0.75, 1.1], "600 K": [0.76, 0.77, 0.84, 1.2], "900 K": [0.91, 0.91, 0.96, 1.3]}, "seebeck_mass_in_electron_masses": {"300 K": [0.63, 0.67, 0.98, 1.3], "600 K": [0.94, 0.95, 1.1, 1.3], "900 K": [1.1, 1.1, 1.2, 1.3]}, "highest_power_factor_over_relaxation_time_1e10_W_per_m_K2_s": {"300 K": 6.0, "600 K": 17, "900 K": 28}, "doping_at_that_power_factor_per_cm3": {"300 K": 2e+20, "600 K": 3e+20, "900 K": 5e+20}, "seebeck_coefficient_at_that_power_factor_microvolt_per_K": {"300 K": 95, "600 K": 132, "900 K": 149}, "with_a_coefficient_of_at_least_100_microvolt_per_K": {"highest_power_factor_over_relaxation_time_1e10_W_per_m_K2_s": {"300 K": 6.0}, "doping_at_that_power_factor_per_cm3": {"300 K": 2e+20}, "seebeck_coefficient_at_that_power_factor_microvolt_per_K": {"300 K": 101}}, "gap_of_these_bands_eV": 1.44}, "ground_state": {"method": "r²SCAN+rVV10", "program": "dft", "energy_above_hull_meV_per_atom": 0, "magnetic_order": "none"}, "notes_on_the_results": {"notes": ["The bands are r²SCAN's, corrected by a fit to HSE06's own levels at 42 k-points. Near the edges the fit misses a point that is left out of it by about 3 meV, on average.", "The bands have a gap of 1.44 eV, against a gap of 1.22 eV in r²SCAN with spin–orbit coupling.", "Within 0.3 eV of their top, the valence bands have maxima at Γ (one valley) and at Γ (one valley, 0.10 eV lower).", "The sums count the calculated bands' states within 1.2 eV of the band edges, with BoltzTraP2's limit on the Fermi function's argument (fd._FD_XMAX) set to 60. For the second set, our script finds the mean squared velocity at each energy in bins of 0.005 meV, on up to eight randomly shifted k-meshes.", "BoltzTraP2 interpolated the bands from 309 k-points that symmetry leaves distinct, and misses further points near the edges by about 1 meV. The crystal's lattice planes lie up to 8.8 Å apart, so each k-point near a band edge was put on a line of 16 across the zone, at right angles to those planes. As a check, the sums were repeated with lines of half as many, and with a Fourier series that is smoother from one line to the next, each time with other random shifts. That changes the given tables of Seebeck coefficients and conductivities by 1% or less, with a coefficient's size taken as at least 86 μV/K and at most 500.", "The undoped values hang on the gap, and the coefficient above all on the assumption that electrons and holes have the same relaxation time. At 900 K they hold only for a perfect crystal, since a real one's defects can outnumber so few carriers. At 300 and 600 K so few carriers cross the gap that they aren't given.", "The highest power factor is sought among the dopings of 10¹⁷ to 10²¹ per cm³ that give the coefficient the carriers' own sign, and leave the Fermi level within 0.5 eV of the gap. At 300 K its coefficient is under 100 μV/K in size, so the carriers' own conduction of heat would leave a poor thermoelectric."]}, "run_times": {"this_property": ["r²SCAN single point, 2 runs (10 atoms): 10 s (36 k-points) and 22 s (160 k-points) on 4 vCPUs (AMD EPYC).", "r²SCAN single point with band energies, 3 runs (10 atoms, 36 k-points): from 11 s (bands at 11 k-points) to 32 s (bands at 62 k-points) on 4 vCPUs (AMD EPYC), summing to 59 s.", "r²SCAN+SOC single point with band energies, 5 runs (10 atoms, 36 k-points): from 16 s (bands at 12 k-points) to 48 s (bands at 88 k-points) on 16 vCPUs (AMD EPYC), summing to 2.6 min.", "Gaussian-process model of a hybrid's correction to the bands, 3 runs: 2 s each on 4 vCPUs (AMD EPYC), summing to 6 s.", "HSE06+SOC single point with band energies, 4 runs (10 atoms, 36 k-points, light settings): from 96 s (bands at 6 k-points) to 2.0 min (bands at 9 k-points) on 32 vCPUs (AMD EPYC), summing to 7.1 min.", "r²SCAN+SOC single point with band energies, 2 runs (10 atoms, 36 k-points): 85 s (bands at 66 k-points) and 85 s (bands at 65 k-points) on 16 vCPUs (Intel Xeon).", "BoltzTraP2, band interpolation and Boltzmann transport, 3 runs (10 atoms, 18 bands): from 13 s (226 irreducible k-points) to 15 s (309 irreducible k-points) on 4 vCPUs (AMD EPYC), summing to 43 s.", "BoltzTraP2, band interpolation and search for valleys (10 atoms, 18 bands, 184 irreducible k-points): 3 s on 4 vCPUs (AMD EPYC).", "Together these used 5.4 vCPU-hours."]}}